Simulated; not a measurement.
{"formula": "Ti3Nb2Co2", "space_group": "C2/m", "property": "plasma frequency and Fermi velocity", "method": {"name": "r²SCAN", "program": "The DFT code and BoltzTraP2 26.3.1", "known_error": "In our tests on 28 metals, its plasma frequencies missed the measured ones by 13% in the median and were mostly too high, most of all in the magnets Fe and FeSn, at 1.7 and 2.6 times the measured."}, "notes": ["BoltzTraP2 interpolated the bands from 1376 irreducible k-points. The sums over the Fermi surface are at 300 K, without spin–orbit coupling. The plasma frequency is Drude's, unscreened. All electrons are taken to have one mean free path λ, which isn't calculated. Correlations that make electrons heavier are left out.", "These are the figures of the magnetic order that is given, and can change much with that order.", "The remaining notes are on the crystal's structure and ground state.", "r²SCAN puts the magnetic metals Cr, Fe and Co too low in energy beside many of their compounds, so one that has been made can seem unstable, most of all where that element is among its competing phases.", "r²SCAN can give a metal moments that are too large, or that the real one lacks, and can choose the wrong order."], "caution": "The crystal's structure or ground state is in some doubt; see the notes after the results.", "values": {"plasma_frequency_eV": 2.96, "rms_fermi_velocity_1e5_m_per_s": 2.96, "resistivity_times_mean_free_path_1e-16_ohm_m2": 17.7, "lowest_plasma_frequency_eV": 2.12, "highest_plasma_frequency_eV": 3.45, "resistivity_times_mean_free_path_along_best_axis_1e-16_ohm_m2": 13.9, "resistivity_times_mean_free_path_along_worst_axis_1e-16_ohm_m2": 30.7, "spin_polarisation_of_current_percent": -4}, "structure": {"cell": {"a": 10.418, "b": 2.942, "c": 7.779, "beta": 115.46}, "sites": [["Ti", "2a", 0, 0, 0], ["Ti", "4i", 0.1116, 0, 0.4444], ["Nb", "4i", 0.3468, 0, 0.1723], ["Co", "4i", 0.3331, 0, 0.7601]], "relaxed_in": "r²SCAN", "starting_structure": "a calculated one from the Alexandria database"}, "ground_state": {"method": "r²SCAN", "program": "dft", "energy_above_hull_meV_per_atom": 123, "magnetic_order": "ferromagnetic", "kind_of_order_is_decided_in_this_method": false}, "notes_on_the_results": {"notes": ["The plasma frequency is 3.45 eV along b, 3.14 at 11° from the normal to the ab plane and 2.12 at 11° from a, with a root mean square of 2.96.", "The resistivity times λ is 13.9 × 10⁻¹⁶ Ω m² along b, 15.3 at 14° from the normal to the ab plane and 30.7 at 14° from a, with a harmonic mean of 17.7.", "The mean plasma frequency is 2.05 eV for the majority spin and 2.14 eV for the minority spin, which add in squares. In these sums the two spins have 0.32 and 0.27 states per eV and atom, with root-mean-square velocities of 2.78 and 3.16 × 10⁵ m/s. With one relaxation time, the current's spin polarisation is 4%, in favour of the minority spin.", "The remaining notes are on the crystal's structure and ground state.", "The magnetic order is undecided, since the lowest states are too close to rank with confidence."]}, "run_times": {"this_property": ["r²SCAN single point with band energies, 6 runs (7 atoms, 800 k-points, spin-polarised): from 16 s (bands at 198 k-points) to 40 s (bands at 688 k-points) on 16 vCPUs (AMD EPYC), summing to 3.0 min.", "BoltzTraP2, band interpolation and Boltzmann transport, 3 runs (7 atoms): from 5 s (11 bands, 198 irreducible k-points) to 12 s (12 bands, 1,376 irreducible k-points) on 4 vCPUs (AMD EPYC), summing to 23 s.", "Together these used 49 vCPU-minutes."]}}